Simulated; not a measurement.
{"formula": "Sr2FeHfO6", "space_group": "P4/mmm", "property": "band gap", "method": {"name": "HSE06, without phonons or spin–orbit coupling", "program": "dft", "known_error": "In our tests HSE06 and r²SCAN disagreed on which magnets are half-metals, as on Co₂MnSi and Co₂FeSi, and we have no test of one spin's gap against measurement."}, "notes": ["HSE06 exaggerates a metal's splitting of the spins, and can make a half-metal of one that really has no such gap, or no moments.", "The calculation keeps the crystal's symmetry, so it could miss a gap that needs orbitals or charges to order, or atoms to pair.", "The remaining notes are on the crystal's structure and ground state.", "r²SCAN+U can choose the wrong magnetic order, or give one to a crystal that really has none."], "caution": "The crystal's structure or ground state is in some doubt; see the notes after the results.", "structure": {"cell": {"a": 4.037, "c": 7.838}, "sites": [["Sr", "2g", 0, 0, 0.2326], ["Fe", "1c", 0.5, 0.5, 0], ["Hf", "1d", 0.5, 0.5, 0.5], ["O", "2e", 0, 0.5, 0.5], ["O", "2f", 0, 0.5, 0], ["O", "2h", 0.5, 0.5, 0.236]], "relaxed_in": "r²SCAN+U (U = 2.5 eV on Fe)", "starting_structure": "a calculated one from the Alexandria database"}, "values": {"band_gap_eV": 0.0, "gap_of_one_spin_eV": 2.22, "sizes_of_the_largest_moments_within_atomic_spheres_μB": {"Fe": 3.46}}, "ground_state": {"method": "r²SCAN+U", "program": "dft", "energy_above_hull_meV_per_atom": 45, "band_gap_eV": 0.0, "band_gap_with_spin_orbit_eV": 0.0, "magnetic_order": "ferromagnetic"}, "notes_on_the_results": {"notes": ["It is a half-metal in HSE06: the minority spin has a gap of 2.22 eV, with the Fermi level about 1.0 eV above the gap's lower edge.", "In r²SCAN+U it is a half-metal too.", "The remaining notes are on the crystal's structure and ground state.", "The Fe ions lie on a symmetry axis and, by a rough count from the net moment, may have their d level partly filled, and no run started from a Jahn–Teller distortion that alternates from ion to ion. So r²SCAN+U could have missed a gap that needs such a distortion, or an order of the orbitals or charges.", "The crystal comes out as a metal with its U, which suits insulators: a U favours moments, and an order of charges or orbitals that would open a gap can be missed."]}, "run_times": {"this_property": ["HSE06 single point with band energies, 2 runs (10 atoms, 128 k-points, bands at 3 k-points, spin-polarised): 35 to 39 s each on 16 vCPUs (AMD EPYC).", "PBEsol+U single point, 2 runs (10 atoms, 18 k-points, spin-polarised): 8 to 9 s each on 4 vCPUs (Intel Xeon).", "PBEsol+U search for the lowest filling of the orbitals (10 atoms, 18 k-points, spin-polarised, light settings): 6 s on 4 vCPUs (Intel Xeon).", "Together these used 21 vCPU-minutes."]}}